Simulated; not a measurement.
{"formula": "Ti2TeSe6", "space_group": "C2/m", "property": "relaxed structure and formation energy", "method": {"name": "r²SCAN+rVV10", "program": "dft", "known_error": "On layered crystals in our tests, it missed measured formation enthalpies by 0.08 eV per atom and volumes by 1.9% on average. Its competing phases and elements may have used any of our builds. Put on one zero, their energies agreed within 0.13 meV per atom in nine of ten, but about one magnetic run in fifty ended in another state."}, "notes": ["A learned potential took the relaxation's first steps, and DFT finished it. No distortion of lower symmetry was looked for, except any that an order of spins or orbitals brings, so the crystal may be unstable against one.", "The hull is built from a list of measured and predicted phases of these elements, in the same method. Most of those were relaxed by a learned potential and then loosely by DFT, which in a few left the potential's cell as it was.", "In our tests the cohesive energies of 22 transition metals missed by 0.4 eV per atom on average, and a compound carries its elements' errors in proportion.", "A label such as Se1 counts that element's sites, in the structure's order.", "The formation energy is relative to ω-Ti (lower in r²SCAN+rVV10 than its usual form), trigonal Te and trigonal Se.", "Our list of phases has no other structure of this formula, so none was compared."], "caution": "Some of these results are doubtful; see the notes after them.", "values": {"formation_energy_eV_per_atom": -0.844, "energy_above_hull_meV_per_atom": 30, "cohesive_energy_eV_per_atom": 4.02, "band_gap_eV": 0.08, "gap_is_direct": false, "least_direct_gap_eV": 0.29, "density_g_per_cm3": 5.21, "volume_Å3_per_atom": 24.67, "magnetic_order": "none", "formation_energy_with_spin_orbit_eV_per_atom": -0.839, "band_gap_with_spin_orbit_eV": 0.0, "states_at_fermi_level_with_spin_orbit_per_eV_per_atom": 0.017, "dimensions_of_bonding": 2, "is_polar": false, "nearest_neighbours_Å": {"Ti–Se": 2.52, "Te–Se": 2.75}, "neighbours": {"Ti": "6 Se at 2.52 to 2.60 Å [TiSe₆ octahedron, angles 87 to 93°]", "Te": "6 Se at 2.75 Å [TeSe₆ octahedron, angles 84 to 96°]", "Se1": "2 Ti at 2.59 Å and 1 Te at 2.75 Å", "Se2": "3 Ti (1 at 2.52 and 2 at 2.58 Å)", "Se3": "1 Ti at 2.60 Å and 2 Te at 2.75 Å"}, "shortest_distances_of_other_pairs_Å": {"Ti–Ti": 3.52}, "lowest_mixture_of_other_formulas": [{"formula": "TiSe2", "space_group": "P-3m1", "share_of_atoms": 0.667, "formation_energy_eV_per_atom": -1.304, "structure_is_from": "the Materials Project"}, {"formula": "TeSe2", "space_group": "C2", "share_of_atoms": 0.333, "formation_energy_eV_per_atom": -0.014, "structure_is_from": "the Materials Project"}], "energy_above_that_mixture_meV_per_atom": 30}, "structure": {"cell": {"a": 16.491, "b": 3.671, "c": 7.564, "beta": 104.19}, "sites": [["Ti", "4i", 0.3268, 0, 0.6551], ["Te", "2a", 0, 0, 0], ["Se", "4i", 0.1716, 0, 0.1033], ["Se", "4i", 0.1694, 0, 0.5819], ["Se", "4i", 0.4891, 0, 0.7245]], "relaxed_in": "r²SCAN+rVV10", "before_relaxation": {"source": "a calculated one from the Alexandria database", "space_group": "C2/m", "cell": {"a": 17.57, "b": 3.699, "c": 8.085, "beta": 109.25}, "sites": [["Ti", "4i", 0.3254, 0, 0.6548], ["Te", "2a", 0, 0, 0], ["Se", "4i", 0.167, 0, 0.1144], ["Se", "4i", 0.1739, 0, 0.5709], ["Se", "4i", 0.4823, 0, 0.7344]]}}, "notes_on_the_results": {"notes": ["The values with spin–orbit coupling rest on a further run, with no atom moved. All the others leave it out. The states at the Fermi level that it has with the coupling are averaged over about 0.1 eV, and the mesh of k-points doesn't resolve so few.", "With a gap as narrow as this crystal's, r²SCAN+rVV10 can put the wrong valley lowest, as it does in Ge.", "Through its 6 Se, Ti shares edges with 4 Ti and 2 Te. Through its 6 Se, Te shares edges with 4 Ti and 2 Te.", "The strongest bonds, judged by their lengths, form layers, and the shortest contact between those is Se–Se at 3.50 Å.", "No lower state came from starting with parallel spins.", "The band gap is indirect, from the zone-boundary point k = (0, 0, 0.5) to Γ. The least direct gap lies at the zone-boundary point k = (0, 0, 0.5). Here k is in the reciprocal axes of the conventional cell.", "With spin–orbit coupling any gap is at most 0.05 eV.", "In r²SCAN+rVV10, a gap as narrow as this crystal's is often half the real one, or less."]}, "run_times": {"relaxation_and_ground_state": ["The learned potential PET-MAD, first guess at the structure, which DFT may not use (9 atoms): 19 s on 4 vCPUs (AMD EPYC).", "r²SCAN+rVV10 single point, 4 runs (9 atoms): from 13 s (36 k-points, spin-polarised) to 22 s (192 k-points) on 4 vCPUs (AMD EPYC), summing to 64 s.", "r²SCAN+rVV10 single point, 2 runs (9 atoms, 160 k-points, spin-polarised, light settings): 10 to 11 s each on 16 vCPUs (AMD EPYC).", "r²SCAN+rVV10 relaxation, 2 runs (9 atoms): 19 s (450 k-points, 2 steps) and 20 s (96 k-points, 8 steps) on 16 vCPUs (AMD EPYC).", "r²SCAN+rVV10 single point with band energies, 3 runs (9 atoms, 240 k-points): from 9 s (bands at 11 k-points) to 13 s (bands at 282 k-points) on 16 vCPUs (AMD EPYC), summing to 32 s.", "r²SCAN+rVV10+SOC single point with band energies (9 atoms, 135 k-points, bands at 12 k-points): 17 s on 16 vCPUs (AMD EPYC).", "r²SCAN+rVV10+SOC single point with density of states (9 atoms, 96 k-points, 768-point k-mesh for the density of states): 2.2 min on 16 vCPUs (AMD EPYC).", "Together these used 69 vCPU-minutes."]}}